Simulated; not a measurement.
{"formula": "Ni3(PO4)2", "space_group": "P2_1/c", "property": "band gap and magnetic moments under pressure", "method": {"name": "r²SCAN+U (U = 2.4 eV on Ni), from cells of slightly less and more volume with the shape and atoms relaxed, at 0 K", "program": "dft", "known_error": "In our tests of r²SCAN on nine mostly stiff crystals without moments, the gap's dE/d ln V was on average 1.0 eV from the measured one and its dE/dP 7 meV per GPa, though a soft crystal's error per GPa can be many times that, and those tests say nothing of a magnet's slopes."}, "notes": ["The remaining notes are on the crystal's structure and ground state.", "In our tests on oxides of divalent Mn or Ni, the gap in r²SCAN with a U was mostly too narrow, by up to 1.8 eV.", "r²SCAN+U can choose the wrong magnetic order, or give one to a crystal that really has none."], "caution": "Some of these results are doubtful; see the notes after them.", "values": {"gap_slope_with_pressure_meV_per_GPa": null, "gap_slope_with_log_volume_eV": null, "least_direct_gap_slope_with_log_volume_eV": -1.92, "log_moment_slope_with_log_volume": 0.04, "hydrostatic_bulk_modulus_GPa": 109}, "structure": {"cell": {"a": 5.833, "b": 4.705, "c": 10.119, "beta": 91.07}, "sites": [["Ni", "2a", 0, 0, 0], ["Ni", "4e", 0.2575, 0.0133, 0.7261], ["P", "4e", 0.249, 0.578, 0.9052], ["O", "4e", 0.0341, 0.7345, 0.838], ["O", "4e", 0.2325, 0.2452, 0.3986], ["O", "4e", 0.2437, 0.6922, 0.0478], ["O", "4e", 0.4489, 0.7003, 0.8269]], "relaxed_in": "r²SCAN+U (U = 2.4 eV on Ni)", "starting_structure": "a measured one from the Crystallography Open Database"}, "ground_state": {"method": "r²SCAN+U", "program": "dft", "energy_above_hull_meV_per_atom": 0, "band_gap_eV": 3.91, "magnetic_order": "ferrimagnetic", "kind_of_order_is_decided_in_this_method": false}, "notes_on_the_results": {"notes": ["With 2% less and more volume (steps of 0.02 in ln V), and the shape and atoms relaxed, in the same magnetic order, the pressure changes by +2.27 and −2.08 GPa, which is a bulk modulus of 109 GPa. Each 1% of volume changes a by 0.41%, b by 0.25% and c by 0.34%, and the angles too.", "The r²SCAN+U gap changes by +13 meV when squeezed and by −21 meV when stretched. Those make no single slope. The squeezed side alone gives a dE/d ln V of −0.66 eV and the stretched side −1.06, and neither counts as a result.", "The least direct gap changes by +36 meV when squeezed and by −41 meV when stretched, so its dE/d ln V is −1.92 eV and its dE/dP is 17.7 meV per GPa.", "The integral of the spin density's size, which is 0.45 μB per atom, changes by −0.08% when squeezed and by +0.07% when stretched, so d ln m/d ln V is 0.04. The net moment doesn't change.", "The remaining notes are on the crystal's structure and ground state.", "The magnetic order is undecided, since the lowest states are too close to rank with confidence.", "The gap depends on the order: in r²SCAN+U and on the same k-points, another state, with opposed spins and no net moment, has a gap that is 0.06 eV wider."]}, "run_times": {"this_property": ["r²SCAN+U relaxation in a fixed cell, 7 runs (26 atoms, 144 k-points, spin-polarised): from 56 s (3 steps) to 2.3 min (5 steps) on 16 vCPUs (AMD EPYC), summing to 12 min.", "r²SCAN+U single point with band energies, 3 runs (26 atoms, 144 k-points, bands at 45 k-points, spin-polarised): 47 to 54 s each on 16 vCPUs (AMD EPYC), summing to 2.5 min.", "Together these used 4.0 vCPU-hours."]}}